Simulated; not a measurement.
{"formula": "Sc2CoPdGa4", "space_group": "Amm2", "property": "magnetic moments under pressure", "method": {"name": "r²SCAN, from cells of slightly less and more volume with the shape and atoms relaxed, at 0 K", "program": "dft", "known_error": "In our tests of r²SCAN on three strongly magnetic metals, the net moment's fall with pressure was within 12% of the measured one in two of them, but three times too small in YFe₂, and in 29 crystals whose d ln m/d ln V was 1 or more, another meta-GGA found no magnetic order in half, and typically differed by a factor of two in the rest."}, "notes": ["The remaining notes are on the crystal's structure and ground state.", "r²SCAN puts the magnetic metals Cr, Fe and Co too low in energy beside many of their compounds, so one that has been made can seem unstable, most of all where that element is among its competing phases.", "r²SCAN can give a metal moments that are too large, or that the real one lacks, and can choose the wrong order."], "values": {"log_moment_slope_with_log_volume": 3.9, "hydrostatic_bulk_modulus_GPa": 113}, "structure": {"cell": {"a": 6.432, "b": 4.151, "c": 9.664}, "sites": [["Sc", "2a", 0, 0, 0], ["Sc", "2b", 0.5, 0, 0.1596], ["Co", "2a", 0, 0, 0.2844], ["Pd", "2b", 0.5, 0, 0.8743], ["Ga", "4c", 0.1935, 0, 0.7094], ["Ga", "4c", 0.2919, 0, 0.4439]], "relaxed_in": "r²SCAN", "starting_structure": "a calculated one from the Open Quantum Materials Database"}, "ground_state": {"method": "r²SCAN", "program": "dft", "energy_above_hull_meV_per_atom": 33, "magnetic_order": "antiferromagnetic"}, "notes_on_the_results": {"notes": ["With 2% less and more volume (steps of 0.02 in ln V), and the shape and atoms relaxed, in the same magnetic order, the pressure changes by +2.37 and −2.15 GPa, which is a bulk modulus of 113 GPa. Each 1% of volume changes a by 0.34%, b by 0.28% and c by 0.38%.", "The integral of the spin density's size, which is 0.19 μB per atom, changes by −7.78% when squeezed and by +7.81% when stretched, so d ln m/d ln V is 3.90."]}, "run_times": {"this_property": ["r²SCAN relaxation in a fixed cell, 9 runs (16 atoms, 360 k-points, spin-polarised): from 2.0 min (2 steps) to 4.2 min (5 steps) on 16 vCPUs, summing to 30 min."]}}